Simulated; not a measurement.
{"formula": "RbNpH2Br8", "space_group": "P-1", "property": "orbital make-up of the electronic states", "method": {"name": "r²SCAN+rVV10, with Löwdin's projections of the states", "program": "our DFT code", "known_error": "In our tests on 61 crystals, our DFT code and VASP agreed within 0.05 eV on a centre and 1 point on a share nine times in ten, but another choice of orbitals often changes a share by 10 to 60% of itself, and typically moves a centre by 0.1 eV, or by 0.3 for an early metal's d and 0.7 for a metal's p."}, "notes": ["Our DFT code projects the states on free atoms' orbitals, made orthogonal by Löwdin's method, and our own script averages over energy, so counts and shares are approximate.", "A shell's centre is the mean energy of the middle 80% of its filled states, over all its element's atoms, and its marks are the means around their 10% and 90% points. Its count includes its share of the bonds, so a formally empty shell has one too.", "Energies are from the valence-band top, and states are counted down to −12 eV, or −17 for Rb 4p, Np 6d and Br 4p. A shell may have gaps between its marks, so its centre is a mean and needn't be a level. Weight in a distant band can pull a mark far out, and the centre too.", "In reality the 5f states of Np are much changed by spin–orbit coupling and by correlation, which are left out, so their figures are only a rough guide.", "The shares of the highest filled and the lowest empty state are means over any states that are degenerate with them. Those within 0.3 eV can differ, since a flatter band nearby can outweigh that state.", "The rest of the states lies in shells that aren't named, such as most elements' outer s, or in no orbital, as between the atoms. Most metals' empty p shells aren't projected on, so their neighbours' counts and shares take in part of that weight.", "The d shell of Np is wide enough to take in part of the neighbours' states, so its weight in the filled states can be too high.", "These states are calculated without spin–orbit coupling, which would split Br 4p and Rb 4p.", "The remaining notes are on the crystal's structure and ground state.", "A partly filled 5f shell has several states in r²SCAN, and a calculation can end in one that is up to 0.1 eV per atom above the lowest, with another gap and another ranking of the magnetic orders.", "The ground state's moments on neptunium are the spins alone, without the orbital moments that spin–orbit coupling brings. The real moments on neptunium, and their order, may be quite different, or they may vanish.", "r²SCAN puts the filled 5f levels of neptunium too high and the empty ones too low, so the real gap may be much wider than r²SCAN's, as it was by 1.5 to 2 eV in our tests of three dioxides.", "r²SCAN+rVV10 can choose the wrong magnetic order, or give one to a crystal that really has none."], "caution": "The crystal's structure or ground state is in some doubt; see the notes after the results.", "values": {"filled_shells": {"Rb 4p": {"electrons_per_atom": 6.0, "centre_eV": -9.64, "lower_mark_eV": -9.7, "upper_mark_eV": -9.6}, "Np 6d": {"electrons_per_atom": 2.5, "centre_eV": null, "lower_mark_eV": null, "upper_mark_eV": -1.7}, "Np 5f": {"electrons_per_atom": 3.8, "centre_eV": -1.03, "lower_mark_eV": -1.8, "upper_mark_eV": -0.1}, "H 1s": {"electrons_per_atom": 0.5, "centre_eV": -5.14, "lower_mark_eV": -5.2, "upper_mark_eV": -4.9}, "Br 4p": {"electrons_per_atom": 5.2, "centre_eV": -1.66, "lower_mark_eV": -3.4, "upper_mark_eV": -0.6}}, "shares_within_0.3_eV_of_the_valence_band_top_percent": {"Np 5f": 55, "Br 4p": 44, "the rest": 1}, "shares_within_0.3_eV_of_the_conduction_band_bottom_percent": {"Np 5f": 70, "Br 4p": 29, "the rest": 1}, "shares_of_the_highest_filled_state_percent": {"Np 5f": 56, "Br 4p": 44, "the rest": 1}, "shares_of_the_lowest_empty_state_percent": {"Np 5f": 64, "Br 4p": 34, "the rest": 2}}, "structure": {"cell": {"a": 6.711, "b": 6.581, "c": 9.505, "alpha": 80.18, "beta": 75.21, "gamma": 78.04}, "sites": [["Rb", "1a", 0, 0, 0], ["Np", "1b", 0, 0, 0.5], ["H", "2i", 0.2901, 0.5525, 0.7312], ["Br", "2i", 0.2567, 0.09, 0.6462], ["Br", "2i", 0.2447, 0.6303, 0.4643], ["Br", "2i", 0.2277, 0.1613, 0.2425], ["Br", "2i", 0.2991, 0.4938, 0.8827]], "relaxed_in": "r²SCAN+rVV10", "starting_structure": "a calculated one from the Alexandria database"}, "ground_state": {"method": "r²SCAN+rVV10", "program": "our DFT code", "energy_above_hull_meV_per_atom": 43, "magnetic_order": "antiferromagnetic"}, "notes_on_the_results": {"notes": ["Part of Np 6d lies far down, among the s bands, which pull its lower mark down to −13.9 eV, and can pull its centre too, which comes out at −4.21 eV, so neither is given as a value.", "The highest energy at which Rb 4p holds most of the states is −9.60 eV, and the next band begins 4.30 eV above that.", "The remaining notes are on the crystal's structure and ground state.", "The crystal's relaxation moved far from the starting structure."]}, "run_times": {"this_property": ["Our DFT code, r²SCAN+rVV10 single point with density of states, 2 runs (24 atoms, 45 k-points, 270-point k-mesh for the density of states, spin-polarised): 4.4 to 5.2 min each on 16 vCPUs (Intel Xeon)."]}}